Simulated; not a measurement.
{"material": "amorphous BaSiO₃ on Si", "family": "amorphous insulators on silicon, germanium and other cubic channels", "design": {"channel": "Si", "host": "Ba", "guest": "Si", "share": 0.5, "nitrogen": 0}, "what": "one periodic stack of amorphous BaSiO₃ and Si(001), with two interfaces", "formula": "Ba23O85Si111", "method": "A stack is periodic, with two abrupt interfaces on Si(001), and has no native oxide, interlayer, hydrogen or fixed charge. The insulator has just enough extra anions to take the electrons of the faces' cut bonds. The insulator was melted and quenched between the faces by the learned potential PET-MAD, with every mass set to 25 u, under restraints that keep the channel whole, its back bonds free of anions, the anions apart and the film unpolarised. Then r²SCAN relaxed it for up to about eight steps at one k-point, with the channel's inner planes held, and lined up the two sides by the potentials at their atoms. The insulator's edges are medians over 6 cells of the glass alone, which PET-MAD quenched and r²SCAN relaxed. They are from PBE0 with 1/ε∞ of exact exchange, in one snapshot of PET-MAD's zero-point and 300 K vibrations. The channel's edges are HSE06's at r²SCAN's lattice, with the valence edge raised as spin–orbit coupling raises r²SCAN's. The code is our DFT code, but for the channel's lattice and spin–orbit shift and the glass's ε∞, which are VASP's.", "check_against_measurements": {"summary": "This method failed its check, against internal photoemission from one group on 12 channels and photoemission from seven groups on silicon. Between channels, a change in the insulator's conduction edge over the channel's valence edge was 0.68 eV off (root mean square), where 0.5 was allowed and predicting no change gives 0.70. A change of insulator was 0.69 eV off for electrons, against 0.64, and 0.87 for holes, against 0.92. Without silica, both were about twice as far off as predicting no change. Against internal photoemission, the conduction edges of insulators other than silica lay 0.5 eV too low on silicon, on average, and 0.5 eV too high on germanium. Barriers for holes were 0.7 eV too high on average, and Al₂O₃'s and HfO₂'s on silicon 0.9 to 2.3 eV too high. Nine of the alloy channels weren't compared, SiGe among them. The channel's gap, which the barrier for electrons subtracts, is unchecked, as are the density, the permittivity and the bonds.", "properties": {}}, "caveats": ["The potential feels no long-range field, and it sets where the ions near the interface end up, and so the interface's dipole. Melting eight pairs again in r²SCAN moved their mean barriers by up to 0.7 eV, and the standard errors leave that out.", "A stack has a gap if r²SCAN gives it over 0.3 eV at its one k-point. The others are averaged in, and the mean is unsound if they are the majority.", "By our own rule, a cell is partly crystallised if its cations' strongest Bragg peak is over half a perfect crystal's. Glassy ones have 0.15 to 0.4 of it, and some lie between.", "The hybrid's gaps of these glasses can miss those of real films by about 2 eV either way. Silica's is 9.9 eV against a measured 8.9 (Afanas'ev and Stesmans, 2000)."], "against_photoemission": "This very pair wasn't compared. In the check's Si₀.₆Hf₀.₄O₂ on Si, the insulator's conduction edge over the channel's valence edge is 0.28 eV above one group's measured value, and the barrier for holes is 1.22 eV above one group's measured value. In the check's SiO₂ on Si, the insulator's conduction edge over the channel's valence edge is 0.11 eV below the median of 3 series of measurements (whose values span 0.2 eV), and the barrier for holes is 1.13 eV above the median of 5 series of measurements (whose values span 0.5 eV). This design may miss by another amount.", "this_stack": {"electron_barrier_ev": 1.984, "hole_barrier_ev": 3.802, "r2scan_gap_at_one_k_point_ev": 1.195}, "mean_of_all_stacks": {"electron_barrier_ev": 1.823, "hole_barrier_ev": 3.963, "percent_with_a_gap": 80.0}, "partly_crystallised": false, "strongest_bragg_peak_of_the_cations": 0.172, "mean_atom_of_the_channel_faces": {"bonds_to_insulator_anions": 2.0, "bonds_to_insulator_cations": 0.0, "bonds_along_the_face": 0.0, "share_with_under_four_bonds": 0.0}, "largest_force_left_ev_angstrom": 0.103, "quench_ps": 13.8, "structure_from_learned_potential": {"lattice_angstrom": [[10.88, 0.0, 0.0], [0.0, 10.88, 0.0], [0.0, 0.0, 34.355]], "sites_fractional": [["Si", 0.0226, 0.0151, 0.3981], ["Si", 0.2267, 0.2254, 0.4], ["Si", 0.972, 0.4714, 0.3951], ["Si", 0.2842, 0.7614, 0.3958], ["Si", 0.4864, 0.9728, 0.3944], ["Si", 0.7612, 0.2701, 0.3918], ["Si", 0.5302, 0.524, 0.3978], ["Si", 0.7501, 0.7209, 0.3944], ["Si", 0.1232, 0.3672, 0.3584], ["Si", 0.3746, 0.1233, 0.3594], ["Si", 0.1303, 0.8702, 0.3593], ["Si", 0.3843, 0.6207, 0.3564], ["Si", 0.6234, 0.3811, 0.354], ["Si", 0.8772, 0.1205, 0.358], ["Si", 0.6341, 0.8685, 0.3573], ["Si", 0.8791, 0.6141, 0.353], ["Si", 0.9997, 0.2471, 0.317], ["Si", 0.2499, 0.9995, 0.318], ["Si", 0.0032, 0.7506, 0.3177], ["Si", 0.2493, 0.4969, 0.3187], ["Si", 0.4969, 0.2488, 0.3179], ["Si", 0.7513, 0.9992, 0.3176], ["Si", 0.5029, 0.75, 0.3166], ["Si", 0.7488, 0.4991, 0.3141], ["Si", 0.125, 0.125, 0.2771], ["Si", 0.375, 0.375, 0.2771], ["Si", 0.125, 0.625, 0.2771], ["Si", 0.375, 0.875, 0.2771], ["Si", 0.625, 0.125, 0.2771], ["Si", 0.875, 0.375, 0.2771], ["Si", 0.625, 0.625, 0.2771], ["Si", 0.875, 0.875, 0.2771], ["Si", 0.0, 0.0, 0.2375], ["Si", 0.25, 0.25, 0.2375], ["Si", 0.0, 0.5, 0.2375], ["Si", 0.25, 0.75, 0.2375], ["Si", 0.5, 0.0, 0.2375], ["Si", 0.75, 0.25, 0.2375], ["Si", 0.5, 0.5, 0.2375], ["Si", 0.75, 0.75, 0.2375], ["Si", 0.125, 0.375, 0.1979], ["Si", 0.375, 0.125, 0.1979], ["Si", 0.125, 0.875, 0.1979], ["Si", 0.375, 0.625, 0.1979], ["Si", 0.625, 0.375, 0.1979], ["Si", 0.875, 0.125, 0.1979], ["Si", 0.625, 0.875, 0.1979], ["Si", 0.875, 0.625, 0.1979], ["Si", 0.0, 0.25, 0.1583], ["Si", 0.25, 0.0, 0.1583], ["Si", 0.0, 0.75, 0.1583], ["Si", 0.25, 0.5, 0.1583], ["Si", 0.5, 0.25, 0.1583], ["Si", 0.75, 0.0, 0.1583], ["Si", 0.5, 0.75, 0.1583], ["Si", 0.75, 0.5, 0.1583], ["Si", 0.125, 0.125, 0.1188], ["Si", 0.375, 0.375, 0.1188], ["Si", 0.125, 0.625, 0.1188], ["Si", 0.375, 0.875, 0.1188], ["Si", 0.625, 0.125, 0.1188], ["Si", 0.875, 0.375, 0.1188], ["Si", 0.625, 0.625, 0.1188], ["Si", 0.875, 0.875, 0.1188], ["Si", 0.0001, 0.9977, 0.0803], ["Si", 0.2521, 0.248, 0.0782], ["Si", 0.0036, 0.4966, 0.0777], ["Si", 0.2554, 0.7448, 0.0791], ["Si", 0.5019, 0.9991, 0.0777], ["Si", 0.7496, 0.2506, 0.0788], ["Si", 0.5029, 0.499, 0.0797], ["Si", 0.7526, 0.7484, 0.0786], ["Si", 0.1297, 0.373, 0.0369], ["Si", 0.3789, 0.1241, 0.0374], ["Si", 0.1269, 0.8693, 0.0425], ["Si", 0.3821, 0.6222, 0.0389], ["Si", 0.628, 0.3775, 0.0393], ["Si", 0.8746, 0.1231, 0.0408], ["Si", 0.6274, 0.8729, 0.0379], ["Si", 0.8786, 0.6216, 0.0385], ["Si", 0.0206, 0.2176, 0.0012], ["Si", 0.2284, 0.007, 0.0025], ["Si", 0.9869, 0.7688, 0.0016], ["Si", 0.2793, 0.4816, 0.9982], ["Si", 0.4874, 0.2743, 0.9988], ["Si", 0.7775, 0.9777, 0.0003], ["Si", 0.5258, 0.7256, 0.9985], ["Si", 0.7376, 0.516, 0.9985], ["O", 0.0511, 0.7614, 0.4767], ["O", 0.9603, 0.8721, 0.7292], ["O", 0.6863, 0.9321, 0.574], ["Si", 0.2809, 0.6428, 0.562], ["O", 0.4099, 0.141, 0.8339], ["Si", 0.9139, 0.3141, 0.8318], ["O", 0.1865, 0.8484, 0.7014], ["O", 0.1385, 0.214, 0.6623], ["Si", 0.5633, 0.5532, 0.5667], ["O", 0.5262, 0.6804, 0.8057], ["Si", 0.8638, 0.2085, 0.7524], ["O", 0.2674, 0.8877, 0.4808], ["O", 0.7431, 0.6592, 0.8369], ["O", 0.3287, 0.9615, 0.8822], ["O", 0.0187, 0.3009, 0.8653], ["O", 0.2714, 0.2796, 0.4422], ["O", 0.6838, 0.2255, 0.4306], ["Si", 0.7728, 0.9535, 0.9098], ["O", 0.6576, 0.5948, 0.6026], ["Si", 0.2009, 0.7567, 0.4781], ["Si", 0.668, 0.3076, 0.5889], ["Si", 0.0859, 0.7996, 0.7345], ["Ba", 0.593, 0.8695, 0.5066], ["Si", 0.1631, 0.8923, 0.587], ["O", 0.8189, 0.5948, 0.6604], ["O", 0.8333, 0.8192, 0.9193], ["O", 0.7612, 0.3138, 0.7519], ["O", 0.1526, 0.956, 0.5427], ["Ba", 0.282, 0.51, 0.7328], ["Ba", 0.2136, 0.2826, 0.5902], ["O", 0.267, 0.1179, 0.4978], ["Si", 0.7676, 0.5171, 0.6255], ["O", 0.3881, 0.8661, 0.407], ["O", 0.2632, 0.7751, 0.5843], ["O", 0.9476, 0.2159, 0.7948], ["Si", 0.1034, 0.2897, 0.701], ["O", 0.7738, 0.2844, 0.847], ["O", 0.2605, 0.9445, 0.9618], ["O", 0.6385, 0.1646, 0.5966], ["O", 0.0355, 0.8317, 0.6011], ["O", 0.9194, 0.4455, 0.8097], ["Ba", 0.7593, 0.255, 0.9237], ["O", 0.176, 0.0665, 0.8332], ["O", 0.0161, 0.3209, 0.5528], ["O", 0.393, 0.4766, 0.8059], ["O", 0.8886, 0.8798, 0.9944], ["O", 0.3116, 0.3415, 0.5169], ["Si", 0.9253, 0.8341, 0.4625], ["Ba", 0.46, 0.935, 0.617], ["O", 0.862, 0.0433, 0.8864], ["O", 0.6961, 0.8646, 0.7949], ["O", 0.7137, 0.3764, 0.6291], ["O", 0.4246, 0.6078, 0.5707], ["O", 0.8732, 0.0774, 0.5968], ["Si", 0.3186, 0.0247, 0.84], ["O", 0.7766, 0.3211, 0.5555], ["O", 0.9658, 0.2316, 0.7172], ["O", 0.404, 0.9636, 0.5405], ["Ba", 0.0978, 0.624, 0.6445], ["O", 0.44, 0.6026, 0.8736], ["O", 0.1217, 0.1211, 0.4109], ["Si", 0.6734, 0.7195, 0.7997], ["Ba", 0.9777, 0.6533, 0.8207], ["O", 0.2875, 0.6932, 0.8197], ["Ba", 0.6847, 0.4492, 0.4789], ["O", 0.0252, 0.5335, 0.4324], ["O", 0.4853, 0.774, 0.9563], ["O", 0.2294, 0.5422, 0.9591], ["O", 0.6332, 0.6223, 0.9878], ["Ba", 0.6515, 0.6568, 0.9055], ["O", 0.8315, 0.7633, 0.4326], ["O", 0.5463, 0.0205, 0.436], ["O", 0.5523, 0.2242, 0.9603], ["Ba", 0.8494, 0.7392, 0.5635], ["Si", 0.2801, 0.9836, 0.5173], ["Ba", 0.0099, 0.0209, 0.6601], ["Si", 0.3314, 0.7892, 0.7004], ["O", 0.7081, 0.9892, 0.6487], ["O", 0.1971, 0.2864, 0.7378], ["O", 0.3794, 0.3735, 0.9873], ["O", 0.4898, 0.4642, 0.4372], ["O", 0.9419, 0.6214, 0.8939], ["O", 0.3492, 0.7549, 0.7481], ["Si", 0.9673, 0.7532, 0.9127], ["Ba", 0.9051, 0.0984, 0.5249], ["O", 0.0286, 0.7308, 0.9567], ["O", 0.2478, 0.6701, 0.5147], ["O", 0.7885, 0.4697, 0.9571], ["O", 0.686, 0.0928, 0.4941], ["O", 0.315, 0.6611, 0.6778], ["Si", 0.291, 0.8067, 0.7883], ["Ba", 0.4758, 0.0104, 0.9379], ["O", 0.1913, 0.5382, 0.5776], ["O", 0.1459, 0.8404, 0.7786], ["O", 0.4854, 0.2195, 0.4752], ["O", 0.2185, 0.9958, 0.6147], ["Ba", 0.8808, 0.5046, 0.7253], ["O", 0.861, 0.3715, 0.4091], ["Si", 0.9006, 0.4126, 0.5556], ["O", 0.6427, 0.9335, 0.8893], ["Ba", 0.0981, 0.0674, 0.9076], ["O", 0.644, 0.6242, 0.4106], ["O", 0.2456, 0.6969, 0.4373], ["O", 0.8065, 0.0732, 0.7547], ["Ba", 0.2818, 0.74, 0.9148], ["O", 0.8933, 0.5069, 0.5201], ["O", 0.3606, 0.9243, 0.8055], ["Ba", 0.6521, 0.4365, 0.8023], ["Si", 0.6019, 0.1393, 0.4599], ["Si", 0.3395, 0.2439, 0.4842], ["O", 0.0857, 0.4339, 0.6892], ["O", 0.4406, 0.8764, 0.6878], ["Ba", 0.6324, 0.066, 0.8222], ["O", 0.9671, 0.2446, 0.9585], ["O", 0.077, 0.6526, 0.737], ["O", 0.7219, 0.6475, 0.761], ["O", 0.8508, 0.8666, 0.5009], ["Ba", 0.7081, 0.8784, 0.7153], ["Ba", 0.9619, 0.9813, 0.8069], ["Ba", 0.222, 0.2873, 0.8111], ["O", 0.7428, 0.015, 0.9545], ["O", 0.1273, 0.1147, 0.991], ["Ba", 0.1205, 0.4617, 0.4927], ["O", 0.5592, 0.3991, 0.5708], ["Ba", 0.0346, 0.4499, 0.9309], ["Si", 0.7336, 0.0367, 0.6051], ["O", 0.6231, 0.6116, 0.5286], ["Si", 0.4141, 0.6063, 0.8278], ["O", 0.0566, 0.8336, 0.886], ["O", 0.9698, 0.9597, 0.4396], ["O", 0.8882, 0.4987, 0.5957]]}, "structure_after_r2scan": {"lattice_angstrom": [[10.88, 0.0, 0.0], [0.0, 10.88, 0.0], [0.0, 0.0, 34.355]], "sites_fractional": [["Si", 0.0217, 0.0192, 0.3969], ["Si", 0.2244, 0.2283, 0.3991], ["Si", 0.9708, 0.4739, 0.3948], ["Si", 0.283, 0.7663, 0.3954], ["Si", 0.4854, 0.9755, 0.3938], ["Si", 0.7606, 0.2727, 0.3911], ["Si", 0.5277, 0.5255, 0.3971], ["Si", 0.7475, 0.7236, 0.3932], ["Si", 0.1226, 0.3702, 0.3583], ["Si", 0.3738, 0.1261, 0.3593], ["Si", 0.129, 0.8728, 0.3592], ["Si", 0.3815, 0.623, 0.3566], ["Si", 0.6227, 0.3826, 0.3539], ["Si", 0.8757, 0.1227, 0.3577], ["Si", 0.6327, 0.8714, 0.3569], ["Si", 0.8785, 0.6165, 0.3529], ["Si", 0.0001, 0.2484, 0.3169], ["Si", 0.2502, 0.0005, 0.3177], ["Si", 0.0032, 0.7513, 0.3173], ["Si", 0.2492, 0.4979, 0.3183], ["Si", 0.4976, 0.2498, 0.3175], ["Si", 0.7515, 0.0001, 0.3171], ["Si", 0.5024, 0.7503, 0.3165], ["Si", 0.7491, 0.4999, 0.314], ["Si", 0.125, 0.125, 0.2771], ["Si", 0.375, 0.375, 0.2771], ["Si", 0.125, 0.625, 0.2771], ["Si", 0.375, 0.875, 0.2771], ["Si", 0.625, 0.125, 0.2771], ["Si", 0.875, 0.375, 0.2771], ["Si", 0.625, 0.625, 0.2771], ["Si", 0.875, 0.875, 0.2771], ["Si", 0.0, 0.0, 0.2375], ["Si", 0.25, 0.25, 0.2375], ["Si", 0.0, 0.5, 0.2375], ["Si", 0.25, 0.75, 0.2375], ["Si", 0.5, 0.0, 0.2375], ["Si", 0.75, 0.25, 0.2375], ["Si", 0.5, 0.5, 0.2375], ["Si", 0.75, 0.75, 0.2375], ["Si", 0.125, 0.375, 0.1979], ["Si", 0.375, 0.125, 0.1979], ["Si", 0.125, 0.875, 0.1979], ["Si", 0.375, 0.625, 0.1979], ["Si", 0.625, 0.375, 0.1979], ["Si", 0.875, 0.125, 0.1979], ["Si", 0.625, 0.875, 0.1979], ["Si", 0.875, 0.625, 0.1979], ["Si", 0.0, 0.25, 0.1583], ["Si", 0.25, 0.0, 0.1583], ["Si", 0.0, 0.75, 0.1583], ["Si", 0.25, 0.5, 0.1583], ["Si", 0.5, 0.25, 0.1583], ["Si", 0.75, 0.0, 0.1583], ["Si", 0.5, 0.75, 0.1583], ["Si", 0.75, 0.5, 0.1583], ["Si", 0.125, 0.125, 0.1188], ["Si", 0.375, 0.375, 0.1188], ["Si", 0.125, 0.625, 0.1188], ["Si", 0.375, 0.875, 0.1188], ["Si", 0.625, 0.125, 0.1188], ["Si", 0.875, 0.375, 0.1188], ["Si", 0.625, 0.625, 0.1188], ["Si", 0.875, 0.875, 0.1188], ["Si", 0.9975, 0.9992, 0.0803], ["Si", 0.2496, 0.2501, 0.0783], ["Si", 0.0014, 0.499, 0.078], ["Si", 0.253, 0.7468, 0.0795], ["Si", 0.4994, 0.0017, 0.078], ["Si", 0.7468, 0.253, 0.0792], ["Si", 0.5006, 0.5012, 0.0797], ["Si", 0.7505, 0.7505, 0.0787], ["Si", 0.1261, 0.3759, 0.0373], ["Si", 0.3758, 0.1265, 0.0375], ["Si", 0.1239, 0.8703, 0.0424], ["Si", 0.3775, 0.6246, 0.0392], ["Si", 0.6246, 0.3789, 0.0393], ["Si", 0.8709, 0.1262, 0.0411], ["Si", 0.6238, 0.8754, 0.0383], ["Si", 0.8749, 0.6231, 0.0385], ["Si", 0.0159, 0.2224, 0.0019], ["Si", 0.2227, 0.0114, 0.0033], ["Si", 0.9806, 0.7725, 0.002], ["Si", 0.2747, 0.4843, 0.9986], ["Si", 0.4825, 0.2782, 0.999], ["Si", 0.7735, 0.9811, 0.0011], ["Si", 0.5205, 0.729, 0.9994], ["Si", 0.7312, 0.5197, 0.9989], ["O", 0.0448, 0.7687, 0.4759], ["O", 0.9443, 0.886, 0.7281], ["O", 0.6772, 0.9457, 0.5727], ["Si", 0.2765, 0.6583, 0.5616], ["O", 0.3939, 0.1546, 0.8338], ["Si", 0.9005, 0.3311, 0.8316], ["O", 0.1699, 0.862, 0.7], ["O", 0.1264, 0.2299, 0.6624], ["Si", 0.5588, 0.5679, 0.5645], ["O", 0.5093, 0.6968, 0.8045], ["Si", 0.8492, 0.2249, 0.7523], ["O", 0.2569, 0.8998, 0.4783], ["O", 0.7247, 0.671, 0.8363], ["O", 0.318, 0.9731, 0.8824], ["O", 0.0058, 0.3168, 0.8647], ["O", 0.2662, 0.2886, 0.4411], ["O", 0.682, 0.2324, 0.4303], ["Si", 0.7639, 0.9626, 0.9103], ["O", 0.6529, 0.6085, 0.6007], ["Si", 0.1943, 0.767, 0.4769], ["Si", 0.6606, 0.3225, 0.5866], ["Si", 0.0706, 0.8148, 0.7337], ["Ba", 0.5854, 0.8805, 0.5049], ["Si", 0.1536, 0.9066, 0.5858], ["O", 0.8118, 0.6068, 0.659], ["O", 0.8208, 0.8256, 0.9189], ["O", 0.7472, 0.3308, 0.7514], ["O", 0.143, 0.9645, 0.5408], ["Ba", 0.2692, 0.5254, 0.7329], ["Ba", 0.2088, 0.2897, 0.5892], ["O", 0.2577, 0.1283, 0.4965], ["Si", 0.7615, 0.5296, 0.6239], ["O", 0.3881, 0.8688, 0.4075], ["O", 0.2544, 0.7895, 0.5843], ["O", 0.9333, 0.2325, 0.7945], ["Si", 0.0896, 0.3055, 0.7009], ["O", 0.7607, 0.3004, 0.8467], ["O", 0.2527, 0.9506, 0.9618], ["O", 0.6282, 0.18, 0.594], ["O", 0.0263, 0.8469, 0.6004], ["O", 0.9062, 0.4618, 0.809], ["Ba", 0.7518, 0.2622, 0.9242], ["O", 0.1617, 0.0778, 0.834], ["O", 0.0114, 0.3319, 0.5519], ["O", 0.3795, 0.4908, 0.8049], ["O", 0.8854, 0.885, 0.9935], ["O", 0.3095, 0.3487, 0.5161], ["Si", 0.9189, 0.8409, 0.4612], ["Ba", 0.4501, 0.9485, 0.6152], ["O", 0.8553, 0.0517, 0.8873], ["O", 0.682, 0.8791, 0.7947], ["O", 0.706, 0.3896, 0.6272], ["O", 0.4223, 0.6283, 0.569], ["O", 0.8616, 0.0932, 0.5962], ["Si", 0.3047, 0.0368, 0.8404], ["O", 0.7709, 0.3364, 0.5538], ["O", 0.9517, 0.2475, 0.717], ["O", 0.3934, 0.9717, 0.5387], ["Ba", 0.0858, 0.6374, 0.6432], ["O", 0.4246, 0.6161, 0.8725], ["O", 0.1206, 0.1239, 0.4111], ["Si", 0.6572, 0.7339, 0.7991], ["Ba", 0.9607, 0.6702, 0.8211], ["O", 0.2711, 0.7057, 0.8177], ["Ba", 0.6897, 0.4645, 0.4756], ["O", 0.0179, 0.5362, 0.4332], ["O", 0.4781, 0.7775, 0.957], ["O", 0.2223, 0.5464, 0.9597], ["O", 0.6269, 0.6256, 0.9881], ["Ba", 0.6399, 0.6588, 0.9063], ["O", 0.8253, 0.7662, 0.4324], ["O", 0.5471, 0.0246, 0.435], ["O", 0.5462, 0.2287, 0.9599], ["Ba", 0.8427, 0.7507, 0.5616], ["Si", 0.27, 0.9934, 0.5153], ["Ba", 0.9972, 0.0383, 0.6588], ["Si", 0.3153, 0.8045, 0.6991], ["O", 0.6923, 0.0063, 0.6472], ["O", 0.1828, 0.3028, 0.7378], ["O", 0.3754, 0.3776, 0.9866], ["O", 0.4884, 0.4708, 0.4376], ["O", 0.9305, 0.6291, 0.8932], ["O", 0.3337, 0.7728, 0.7468], ["Si", 0.9556, 0.76, 0.9128], ["Ba", 0.8957, 0.1079, 0.524], ["O", 0.0181, 0.7333, 0.9565], ["O", 0.2418, 0.6855, 0.5146], ["O", 0.7802, 0.4755, 0.9568], ["O", 0.6797, 0.1015, 0.494], ["O", 0.3002, 0.6748, 0.6772], ["Si", 0.2754, 0.8219, 0.7873], ["Ba", 0.4682, 0.0154, 0.9395], ["O", 0.1906, 0.5509, 0.5774], ["O", 0.131, 0.8582, 0.7774], ["O", 0.4784, 0.2224, 0.4734], ["O", 0.2078, 0.0142, 0.6124], ["Ba", 0.8683, 0.5204, 0.725], ["O", 0.8604, 0.373, 0.4088], ["Si", 0.8971, 0.4248, 0.5545], ["O", 0.6334, 0.9499, 0.8894], ["Ba", 0.0908, 0.0738, 0.9093], ["O", 0.6422, 0.6267, 0.4094], ["O", 0.242, 0.7028, 0.4371], ["O", 0.7918, 0.0896, 0.7547], ["Ba", 0.2704, 0.7475, 0.9174], ["O", 0.893, 0.5204, 0.5193], ["O", 0.346, 0.9379, 0.8053], ["Ba", 0.6359, 0.4507, 0.8023], ["Si", 0.598, 0.1462, 0.4589], ["Si", 0.3347, 0.2517, 0.4829], ["O", 0.0723, 0.4498, 0.6892], ["O", 0.4231, 0.8921, 0.6858], ["Ba", 0.6151, 0.0777, 0.8231], ["O", 0.9618, 0.2512, 0.959], ["O", 0.0634, 0.6679, 0.7372], ["O", 0.7054, 0.6626, 0.7603], ["O", 0.8445, 0.8763, 0.4996], ["Ba", 0.6943, 0.8977, 0.7153], ["Ba", 0.9476, 0.9981, 0.8074], ["Ba", 0.2055, 0.2991, 0.8114], ["O", 0.7358, 0.021, 0.9554], ["O", 0.1228, 0.1199, 0.9914], ["Ba", 0.1227, 0.4737, 0.492], ["O", 0.5519, 0.4147, 0.5691], ["Ba", 0.0223, 0.4617, 0.9334], ["Si", 0.7217, 0.0517, 0.6036], ["O", 0.6212, 0.6241, 0.5264], ["Si", 0.3986, 0.6212, 0.8268], ["O", 0.0457, 0.8415, 0.8867], ["O", 0.9643, 0.9648, 0.438], ["O", 0.8832, 0.5107, 0.5946]]}, "definitions": "The barrier for holes is the channel's valence edge less the insulator's, and that for electrons is the insulator's conduction edge less the channel's. By our own rule, the glass's valence edge passes over one filled level for every 20 anions, which in oxides usually puts it 0.2 to 0.7 eV under the highest, and with nitrogen can put it further. Its conduction edge passes over up to as many empty levels that are spread over fewer than ten atoms.", "run_times": ["r²SCAN and HSE06 on the channel's crystal in our DFT code (8 atoms): 26 s on 16 vCPUs (Intel Xeon).", "melt, quench and vibrations of the glass with PET-MAD, 6 runs (105 atoms): 1,019 to 1,570 s each on 4 vCPUs (AMD EPYC, Intel Xeon).", "r²SCAN relaxation of the glass in our DFT code, 6 runs (105 atoms): 133 to 418 s each on 16 vCPUs (AMD EPYC).", "levels of the glass in our DFT code, once with HSE06 and twice with dielectric-dependent PBE0, 6 runs (105 atoms): 228 to 705 s each on 16 vCPUs (AMD EPYC, Intel Xeon).", "melt and quench of the insulator on the channel with PET-MAD, 10 runs (219 atoms): 953 to 1,199 s each on 16 vCPUs (AMD EPYC, Intel Xeon).", "r²SCAN relaxation of the stack in our DFT code, 10 runs (219 atoms): 134 to 570 s each on 16 vCPUs (AMD EPYC, Intel Xeon)."]}